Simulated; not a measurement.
{"formula": "Tl2AgF7", "space_group": "Cmmm", "property": "effective masses", "method": {"name": "r²SCAN without spin–orbit coupling or phonons, as the bare bands' conductivity masses, averaged over each edge's carriers at 300 K", "program": "The DFT code and BoltzTraP2 26.3.1"}, "notes": ["A carrier's mass is the harmonic mean over directions.", "The distance to the next band is the least at one k-point, among the states within 0.1 eV of the edge.", "A density-of-states mass gives the effective density of states at 300 K, and can lie under the conductivity mass where a band isn't parabolic.", "Spin–orbit coupling on its heavy atoms can change the masses markedly.", "Values are capped at 50 mₑ. A heavier mass is only rough, and the interpolation's noise can make it far too light.", "The remaining notes are on the crystal's structure and ground state.", "r²SCAN puts Cu's and Ag's filled d levels too high, so such a compound's gap is typically 1 to 2 eV too narrow, and can close.", "With spin–orbit coupling a gap in r²SCAN is usually too narrow, so it needn't be nearer the real one than the gap without."], "caution": "Some of these results are doubtful; see the notes after them.", "values": {"electron_mass_mₑ": 0.39, "electron_masses_by_direction_mₑ": {"along a": 0.35, "along b": 0.38, "along c": 0.46}, "electron_density_of_states_mass_mₑ": 0.39, "effective_density_of_conduction_states_at_300_K_per_cm3": 6e+18, "conduction_bottom_at": "Γ", "distance_to_the_next_conduction_band_eV": 2.97, "hole_mass_mₑ": 42, "hole_masses_by_direction_mₑ": {"along c": 29, "along b": 42, "along a": "over 50"}, "hole_density_of_states_mass_mₑ": 28, "effective_density_of_valence_states_at_300_K_per_cm3": 3.7e+21, "valence_top_at": "Γ", "distance_to_the_next_valence_band_eV": 0.0}, "structure": {"cell": {"a": 6.927, "b": 10.742, "c": 4.247}, "sites": [["Tl", "4i", 0, 0.1993, 0], ["Ag", "2c", 0.5, 0, 0.5], ["F", "2a", 0, 0, 0], ["F", "4j", 0, 0.24, 0.5], ["F", "8p", 0.1907, 0.3663, 0]], "relaxed_in": "r²SCAN", "starting_structure": "a calculated one from the Alexandria database"}, "ground_state": {"method": "r²SCAN", "program": "dft", "energy_above_hull_meV_per_atom": 71, "magnetic_order": "none"}, "notes_on_the_results": {"notes": ["Holes, whose edge lies at Γ: 29.0 mₑ along c, 42.0 along b and 79 along a, with a harmonic mean of 42.3. Their density-of-states mass, with all bands and valleys, is 28.0 mₑ. At the edge's own wavevector, the next band lies 0.05 eV lower. Among the states within 0.1 eV of the edge, that vertical distance falls to zero.", "The gap of these bands, 1.39 eV, is well under HSE06's with spin–orbit coupling, 2.69, so their edges may be other states than the real ones, or have other shapes.", "A check of the slopes at some points suggests that the interpolation makes the holes about 8% too heavy."], "on_the_method": {"known_error": "We have no test on bands as narrow as its holes', whose masses depend strongly on the functional, and whose real carriers often hop as small polarons."}}, "run_times": {"this_property": ["r²SCAN single point with band energies, 5 runs (10 atoms, 72 k-points): from 10 s (bands at 1 k-point) to 18 s (bands at 64 k-points) on 4 vCPUs (Intel Xeon), summing to 70 s.", "r²SCAN single point with band energies, 2 runs (10 atoms, 72 k-points, bands at 320 k-points): 12 to 16 s each on 16 vCPUs (Intel Xeon).", "BoltzTraP2, band interpolation and Boltzmann transport (10 atoms, 6 bands, 228 irreducible k-points): 13 s on 4 vCPUs (Intel Xeon).", "Together these used 13 vCPU-minutes."]}}